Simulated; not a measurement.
{"formula": "ScFeB4", "space_group": "Pbam", "property": "electric field gradients and quadrupole couplings", "method": {"name": "r²SCAN", "program": "dft", "known_error": "In our tests on 74 crystals, 83 quadrupole couplings of various elements lay typically 10% from the measured ones, and within 25% four times in five, though small ones can be far off."}, "notes": ["The gradients are for atoms at rest. Vzz is the tensor's principal value of largest size. A coupling is the size of eQVzz/h, for the isotope's tabulated quadrupole moment Q (Stone, IAEA, INDC(NDS)-0833, 2021). A site's number counts its element's sites in the structure's order."], "caution": "Some of these results are doubtful; see the notes after them.", "values": {"sites": {"Sc": {"Vzz_1e21_V_per_m2": -1.0, "asymmetry": 0.26, "isotope": "45Sc", "quadrupole_coupling_size_MHz": 5.33, "highest_NQR_line_MHz": 1.13}, "Fe": {"Vzz_1e21_V_per_m2": 3.16, "asymmetry": 0.38}, "B1": {"Vzz_1e21_V_per_m2": -0.79, "asymmetry": 0.64, "Vzz_axis": "at 36° to its shortest bond (to B)", "isotope": "11B", "quadrupole_coupling_size_MHz": 0.777, "highest_NQR_line_MHz": 0.414}, "B2": {"Vzz_1e21_V_per_m2": 0.71, "asymmetry": 0.33, "Vzz_axis": "along c", "isotope": "11B", "quadrupole_coupling_size_MHz": 0.699, "highest_NQR_line_MHz": 0.356}, "B3": {"Vzz_1e21_V_per_m2": -0.82, "asymmetry": 0.84, "Vzz_axis": "at 37° to its shortest bond (to B)", "isotope": "11B", "quadrupole_coupling_size_MHz": 0.805, "highest_NQR_line_MHz": 0.447}, "B4": {"Vzz_1e21_V_per_m2": -0.7, "asymmetry": 0.13, "Vzz_axis": "towards a neighbouring B", "isotope": "11B", "quadrupole_coupling_size_MHz": 0.689, "highest_NQR_line_MHz": 0.346}}}, "structure": {"cell": {"a": 5.748, "b": 11.096, "c": 3.22}, "sites": [["Sc", "4g", 0.1286, 0.1499, 0], ["Fe", "4g", 0.1345, 0.4108, 0], ["B", "4h", 0.0226, 0.6932, 0.5], ["B", "4h", 0.1136, 0.5477, 0.5], ["B", "4h", 0.1356, 0.969, 0.5], ["B", "4h", 0.2118, 0.8148, 0.5]], "relaxed_in": "r²SCAN", "starting_structure": "a calculated one from the Materials Project"}, "ground_state": {"method": "r²SCAN", "program": "dft", "energy_above_hull_meV_per_atom": 0, "magnetic_order": "none"}, "notes_on_the_results": {"notes": ["By Löwdin's projections, B1's p orbital along the axis of Vzz holds 0.92 electrons, and the two across it 0.87 each on average; B2's p orbital along the axis of Vzz holds 0.91 electrons, and the two across it 0.89 each on average; B3's p orbital along the axis of Vzz holds 0.92 electrons, and the two across it 0.88 each on average. These counts move charge from anions to cations, so they compare only between sites with like neighbours, and to about 0.03 electron. In our tests an imbalance of under 0.2 electron followed the gradient poorly.", "At Sc and Fe, a coarser mesh of k-points may change the gradient by up to a quarter, or by 0.04 × 10²¹ V/m² where it is small.", "Where the asymmetry is near 1, Vzz's sign and axis say little."]}, "run_times": {"this_property": ["r²SCAN single point with electric field gradients, 2 runs (24 atoms): 11 s (462 k-points) and 17 s (896 k-points) on 16 vCPUs (AMD EPYC).", "r²SCAN single point (24 atoms, 462 k-points): 16 s on 16 vCPUs (AMD EPYC).", "Together these used 12 vCPU-minutes."]}}